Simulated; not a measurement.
{"property": "adsorption energy", "adsorbate": "ZnEt2", "adsorbate_name": "diethylzinc", "adsorbate_formula": "C4H10Zn", "surface": "bare monoclinic ZrO₂(001)", "series": ["Adsorption of ZnEt2 on monoclinic ZrO₂(001), changing how the surface is ended"], "definition": "The energy of the slab with one adsorbate, less those of the relaxed clean slab and the free adsorbate, so that a negative one means binding. It has no zero-point, thermal or spin–orbit term.", "method": "Plane-wave PAW DFT, with a dipole correction and Gaussian smearing of 0.01 eV, extrapolated to none. r²SCAN+rVV10 relaxed the slabs at a cutoff of 570 eV with the Γ point. rev-vdW-DF2, RPBE-D3, HSE06-D3 and ωB97M-V are self-consistent single points on those structures, at 510 eV (570 for ωB97M-V). D3 is the dftd3 library's, with zero damping for RPBE and Becke–Johnson damping for HSE06. The free adsorbate is in a box, at Γ, relaxed from a conformer that the learned potential OrbMol chose. The DFT code's cutoffs are the middle of a smooth edge, and its single points have its search for lower electronic states. The slab's runs have no spin, and that with the adsorbate was tested for a magnetic state.", "slab": "The slab was cut from the bulk crystal, with 4 trilayers, of which the lowest is held. Its back is bare and relaxed. Its cell has 64 O and 32 Zr, and one adsorbate on one side, which is 0.93 per nm².", "search": "The learned potential PET-MAD with D3 and another learned potential proposed poses from 240 starts and 48 further moves. DFT took a few steps in 10 trials, and went on to relax 2. The search was for the whole molecule, and didn't look for its reactions, whose products may lie much lower. Starts were put in contact, so a barrier may lie between the gas and a structure here.", "known_errors": "Against 25 measured energies of small molecules on bare MgO, TiO₂ and ZnO, r²SCAN+rVV10 passed our check. It missed them by 0.12 eV on average (20% of their mean), always binding too strongly, and changes between like cases by 0.08 eV (23%). The other methods' errors in the energies were 9% in rev-vdW-DF2, 17% in RPBE-D3, 24% in HSE06-D3 and 19% in ωB97M-V. None of those adsorbates had Zn, so this case counts as unchecked. In 76 adsorptions of molecules on silicon and, less often, its oxide and nitride, mostly weak ones, the mean differences from our values corrected to CCSD(T) were 8% (0.05 eV) for r²SCAN+rVV10, 10% for rev-vdW-DF2, 12% for ωB97M-V, 15% for RPBE-D3 and 17% for HSE06-D3. In 70 random cases, two searches that were at least as thorough as this one differed by over 0.05 eV in five (by up to 1.2 eV, or about 50%), and in a sixth only one of them found a minimum with the molecule whole. So a lower structure is missed in a few per cent or more. In 25 cases, 1.3 to 2 times the area moved the energy by 0.02 eV on average (1%), and 0.19 at most. In 27 cases on nine crystalline faces, a slab half as thick again moved it by 0.01 eV on average (1%) and 0.08 at most, but on rutile TiO₂(110) the thickness moved it by up to 0.3 eV (12%).", "notes": ["The energies here count from a higher, metastable form."], "adsorption_energy_eV": {"r²SCAN+rVV10": -1.87, "rev-vdW-DF2": -1.26, "RPBE-D3": -0.91, "HSE06-D3": -1.92, "ωB97M-V": -1.89}, "agreement": "The 5 functionals agree on the sign. They span 1.01 eV, or 54% of r²SCAN+rVV10's value.", "log10_of_the_desorption_rate_per_s": {"about": "Only an estimate, which takes the binding energy for the barrier. Its prefactor of 1e16 per second is assumed, and could be off by two or three powers of ten. Each 0.1 eV of error in the energy is about another, and r²SCAN+rVV10 mostly binds too strongly, so the true rate is probably higher, and may lie outside the range. A reaction may come first.", "150 °C": {"r²SCAN+rVV10": -6, "range_over_the_functionals": [-7, 5]}, "300 °C": {"r²SCAN+rVV10": 0, "range_over_the_functionals": [-1, 8]}}, "in_r²SCAN+rVV10": {"geometry": {"about": "A bond here is a distance within 0.4 Å of the sum of two covalent radii, or 0.3 Å with H.", "binding": "2 of its C are each bonded to 1 Zr of the surface; its Zn is bonded to 2 O of the surface; 1 of its H is bonded to 1 Zr of the surface.", "bonds_to_the_surface": {"adsorbate C (which had bonds to 1 C, 2 H and 1 Zn) to surface Zr (which had bonds to 5 O)": {"ang": [2.54], "bond_index_ICOBI": [0.33]}, "adsorbate Zn (which had bonds to 2 C) to surface O (which had bonds to 2 Zr)": {"ang": [2.05, 2.08], "bond_index_ICOBI": [0.13, 0.13]}, "adsorbate H (which had bonds to 1 C) to surface Zr (which had bonds to 5 O)": {"ang": [2.34], "bond_index_ICOBI": [0.05]}, "adsorbate C (which had bonds to 1 C and 3 H) to surface Zr (which had bonds to 5 O)": {"ang": [2.85], "bond_index_ICOBI": [0.09]}}, "height_of_its_lowest_Zn_over_the_outermost_O_ang": 1.09, "its_most_changed_bonds_free_and_adsorbed_ang": {"Zn–C": [[1.93, 2.105], [1.93, 2.004]], "C–H": [[1.092, 1.116], [1.092, 1.108], [1.094, 1.091], [1.094, 1.092]]}, "angles_free_and_adsorbed_deg": {"at its bonded Zn": [[179.8], [138.1]]}, "largest_move_in_the_slab_but_for_H_ang": {"O": 0.2}, "shortest_distance_to_its_periodic_images_ang": 3.01}, "parts_of_the_energy_eV": {"straining_the_slab": 0.6, "straining_the_adsorbate": 0.88, "between_its_periodic_images_without_the_slab": 0.0, "joining_the_two_in_those_shapes": -3.35}, "rVV10's_term_within_the_whole_eV": -0.58, "bader_charges_e": {"net_on_the_adsorbate's_atoms": 0.05, "at_its_closest_bonds_before_and_after": {"adsorbate C (which had bonds to 1 C, 2 H and 1 Zn)": [-0.31, -0.52], "adsorbate Zn (which had bonds to 2 C)": [0.78, 1.0], "surface O (which had bonds to 2 Zr)": [-1.3, -1.32], "adsorbate H (which had bonds to 1 C)": [-0.03, -0.12]}}, "dipole_of_the_free_adsorbate_debye": 0.04, "shift_of_the_vacuum_level_on_adsorption_eV": -0.61, "other_relaxed_structures": [{"binding": "2 of its C are each bonded to 1 Zr of the surface; its Zn is bonded to 2 O of the surface; 1 of its H is bonded to 1 Zr of the surface.", "closest_bonds": ["adsorbate C (which had bonds to 1 C, 2 H and 1 Zn) to surface Zr (which had bonds to 5 O), 2.49 Å", "adsorbate Zn (which had bonds to 2 C) to surface O (which had bonds to 2 Zr), 2.07 Å"], "energy_from_the_same_zero_eV": -1.74}], "structure": {"about": "In Å, from the slab's nearest atom, with z along the outward normal.", "cell_ang": [[10.255, 0.0, 0.0], [0.0, 10.464, 0.0], [0.0, 0.0, 34.0]], "adsorbate": ["Zn 0.99 1.18 1.35", "C -1.75 0.80 2.50", "C -0.65 1.85 2.30", "H -2.68 1.21 2.89", "H -2.05 0.21 1.60", "H -1.41 0.00 3.16", "H -0.27 2.13 3.28", "H -1.08 2.78 1.92", "C 3.80 1.16 2.45", "C 2.78 0.19 1.84", "H 3.31 1.84 3.15", "H 4.62 0.64 2.96", "H 4.33 1.83 1.75", "H 3.28 -0.69 1.41", "H 2.20 -0.26 2.65"], "nearest_atoms_of_the_slab": ["O 0.00 0.00 0.00", "O 2.10 2.65 0.39", "Zr -1.71 1.37 -0.41", "Zr 3.46 1.22 -0.38", "O -2.98 2.65 0.42", "O 5.16 0.03 0.03", "O 2.26 -2.76 0.41", "O 4.66 2.61 -1.18", "O 2.74 -0.27 -1.60", "Zr 1.18 -1.44 -0.75", "O -0.18 5.27 0.20", "O -2.86 -2.67 0.42", "O -2.42 -0.21 -1.58", "O -0.44 2.61 -1.24", "Zr -3.98 -1.39 -0.75", "Zr 0.99 3.95 -0.70", "O 4.77 -2.66 -1.29", "Zr 6.13 3.90 -0.68", "O 4.98 5.26 0.21", "Zr 3.52 -3.97 -0.52"]}}, "orbital_levels_from_the_vacuum_eV": {"about": "A thin slab's edges differ from a thick crystal's, and may be those of either face. An empty level within 1.2 eV of the vacuum is left out.", "r²SCAN+rVV10": {"clean_slab_over_the_whole_zone": {"highest_filled": -7.34, "lowest_empty": -3.36}, "free_adsorbate": {"highest_filled": -5.64}, "with_the_adsorbate_on_the_mesh": {"highest_filled": -5.71, "lowest_empty": -2.74, "shares_of_those_on_the_adsorbate": [0.7, 0.0]}}, "HSE06": {"clean_slab_over_the_whole_zone": {"highest_filled": -8.05, "lowest_empty": -2.99}, "free_adsorbate": {"highest_filled": -6.17}, "with_the_adsorbate_on_the_mesh": {"highest_filled": -6.32, "lowest_empty": -2.39, "shares_of_those_on_the_adsorbate": [0.74, 0.0]}}}, "runs_below": "They are those on the slab with its adsorbate, and any that ran out of memory. The references' had like inputs, and are left out with their warnings. The first steps were stopped after six on purpose, which the DFT code can call a failure.", "run_times": ["run in the DFT code that needed more memory, 2 runs: 34 to 600 s each on 8 vCPUs (AMD EPYC).", "relaxations with a learned potential, and not DFT (111 atoms): 31 s on one shared H100.", "search for poses with the learned potential PET-MAD-S 1.6.0 and D3 (111 atoms): 1,261 s on 16 vCPUs (AMD EPYC).", "r²SCAN+rVV10 first steps from several poses in the DFT code, 3 runs (111 atoms): 182 to 368 s each on 8 vCPUs (AMD EPYC).", "r²SCAN+rVV10 relaxation, 2 runs (111 atoms): 142 to 751 s each on 8 vCPUs (AMD EPYC, Intel Xeon).", "r²SCAN+rVV10 single point, 2 runs (111 atoms): 208 to 287 s each on 8 vCPUs (AMD EPYC, Intel Xeon).", "rev-vdW-DF2 and RPBE single points (111 atoms): 35 s on 8 vCPUs (AMD EPYC).", "HSE06 single point (111 atoms): 364 s on 8 vCPUs (AMD EPYC).", "ωB97M-V single point (111 atoms): 901 s on 16 vCPUs (Intel Xeon)."]}